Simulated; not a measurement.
{"formula": "ScCrAs2", "space_group": "R-3m", "property": "magnetic ground state among collinear orders", "method": {"name": "r²SCAN", "program": "dft", "known_error": "On metals of V to Ni other than oxides and halides in our tests, it told rightly whether a magnet has a net moment or is an antiferromagnet in 82 of 96, made strong magnets' net moments 14% too large on average, and gave moments to 13 of 22 that have no magnetic order. Its competing phases and elements may have used any of our builds. Put on one zero, their energies agreed within 0.13 meV per atom in nine of ten, but about one magnetic run in fifty ended in another state."}, "notes": ["The moments are spins alone, and a site's is that within a sphere whose radius is about 0.4 of its atom's shortest bond.", "Moments that are too large can reverse the polarisation's sign, as they do in iron.", "r²SCAN puts the magnetic metals Cr, Fe and Co too low in energy beside many of their compounds, so one that has been made can seem unstable, most of all where that element is among its competing phases.", "In our tests r²SCAN made most magnetic metals' net moments too large, a few by over half. A weak moment can be several times too large, and even a large one may not be real."], "caution": "Some of these results are doubtful; see the notes after them.", "values": {"magnetic_order": "ferromagnetic", "kind_of_order_is_decided_in_this_method": true, "net_moment_μB_per_formula_unit": 2.9, "magnetisation_T": 0.46, "site_moments_μB": {"Sc": -0.05, "Cr": 2.96, "As": -0.09}, "spin_polarisation_at_fermi_level_percent": -12, "list_of_orders": [{"order": "parallel spins", "energy_meV_per_magnetic_atom": 0}, {"order": "spins opposed in none of the Cr–Cr pairs at 3.80 Å, half at 6.32 Å and none at 6.57 Å", "energy_meV_per_magnetic_atom": 11.9}, {"order": "spins opposed in none of the Cr–Cr pairs at 3.80 Å, all at 6.32 Å and none at 6.57 Å", "energy_meV_per_magnetic_atom": 16.7}, {"order": "spins opposed in 2/3 of the Cr–Cr pairs at 3.80 Å, 1/3 at 6.32 Å and 2/3 at 6.57 Å", "energy_meV_per_magnetic_atom": 75}]}, "structure": {"cell": {"a": 3.796, "c": 17.776}, "sites": [["Sc", "3a", 0, 0, 0], ["Cr", "3b", 0, 0, 0.5], ["As", "6c", 0, 0, 0.2424]], "relaxed_in": "r²SCAN", "starting_structure": "a calculated one from the Alexandria database"}, "ground_state": {"method": "r²SCAN", "program": "dft", "energy_above_hull_meV_per_atom": 62}, "notes_on_the_results": {"notes": ["By their coarse meshes of k-points, the list's energies can be several meV off.", "The polarisation is averaged over about 0.1 eV, and is negative since it favours the minority spin.", "This is the lowest state found from seven collinear starts. The list's distances and energies, per Cr, are from rougher runs with fewer k-points, on the structure relaxed from parallel spins. With the two compared states relaxed and with the full k-points, the best other state of short period (spins opposed in none of the pairs at 3.80 Å, all at 6.32 Å and none at 6.57 Å) lies 17.0 meV per Cr higher. An order that turns over less often, as with two layers up and two down, or unevenly, as with one spin in four, lies closer to parallel spins, at +10.9 meV per Cr with the full k-points, but isn't counted as the best other state. The list leaves out further states, from +81 up."]}}